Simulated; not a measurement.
{"formula": "Ni3(PO4)(P2O7)", "space_group": "P2_1/c", "property": "relaxed structure and formation energy", "method": {"name": "r²SCAN+U (U = 2.4 eV on Ni)", "program": "dft", "known_error": "On oxides and halides with a U in our tests, it missed measured formation enthalpies by 0.03 eV per atom and volumes by 1% on average. Its competing phases and elements may have used any of our builds. Put on one zero, their energies agreed within 0.13 meV per atom in nine of ten, but about one magnetic run in fifty ended in another state."}, "notes": ["A learned potential took the relaxation's first steps, and DFT finished it. No distortion of lower symmetry was looked for, except any that an order of spins or orbitals brings, so the crystal may be unstable against one.", "The hull is built from a list of measured and predicted phases of these elements, in the same method. Most of those were relaxed by a learned potential and then loosely by DFT, which in a few left the potential's cell as it was.", "The energies of the metals with a U, and of O₂, F₂ and Cl₂, each have a shift that is fitted to measured formation enthalpies.", "A label such as Ni1 counts that element's sites, in the structure's order.", "The formation energy is relative to Ni's fitted energy, black P (measured enthalpies usually start from red P or else from white P, which lies higher) and O₂'s fitted energy.", "In our tests on oxides of divalent Mn or Ni, the gap in r²SCAN with a U was mostly too narrow, by up to 1.8 eV.", "r²SCAN+U can choose the wrong magnetic order, or give one to a crystal that really has none."], "caution": "Some of these results are doubtful; see the notes after them.", "values": {"formation_energy_eV_per_atom": -1.968, "energy_above_hull_meV_per_atom": 69, "band_gap_eV": 0.33, "gap_is_direct": true, "least_direct_gap_eV": 0.33, "density_g_per_cm3": 3.78, "volume_Å3_per_atom": 11.51, "magnetic_order": "antiferromagnetic", "kind_of_order_is_decided_in_this_method": true, "net_moment_μB_per_formula_unit": 0.0, "dimensions_of_bonding": 3, "is_polar": false, "nearest_neighbours_Å": {"P–O": 1.48, "Ni–O": 1.91}, "neighbours": {"Ni1 and Ni3": "6 O at 1.98 to 2.19 Å [NiO₆ octahedron, uneven bonds, angles 70 to 110°]", "Ni2": "6 O at 1.91 to 2.27 Å [NiO₆ octahedron, uneven bonds, angles 75 to 104°]", "P1, P2 and P3": "4 O at 1.48 to 1.63 Å", "O1 and O2": "1 P at 1.60 to 1.61 Å and 3 Ni at 1.99 to 2.27 Å", "O3, O4, O5 and O7": "1 P at 1.51 to 1.57 Å and 2 Ni at 1.91 to 2.14 Å", "O6, O8, O10 and O11": "1 P at 1.48 to 1.54 Å and 1 Ni at 1.91 to 2.02 Å (P–O–Ni 96 to 141°)", "O9": "2 P at 1.58 and 1.63 Å (126° apart)"}, "shortest_distances_of_other_pairs_Å": {"Ni–Ni": 2.97}, "lowest_mixture_of_other_formulas": [{"formula": "Ni2P2O7", "space_group": "P2_1/c", "share_of_atoms": 0.971, "formation_energy_eV_per_atom": -2.1, "structure_is_from": "the Materials Project"}, {"formula": "O2", "share_of_atoms": 0.029}], "energy_above_that_mixture_meV_per_atom": 69}, "structure": {"cell": {"a": 9.633, "b": 9.359, "c": 10.075, "beta": 120.47}, "sites": [["Ni", "4e", 0.0845, 0.1257, 0.2645], ["Ni", "4e", 0.0977, 0.6351, 0.6027], ["Ni", "4e", 0.2675, 0.1333, 0.6254], ["P", "4e", 0.1151, 0.6677, 0.9336], ["P", "4e", 0.2339, 0.0799, 0.9217], ["P", "4e", 0.4052, 0.0567, 0.2501], ["O", "4e", 0.0415, 0.2366, 0.5719], ["O", "4e", 0.0773, 0.0105, 0.9134], ["O", "4e", 0.1023, 0.7304, 0.7865], ["O", "4e", 0.1175, 0.506, 0.9391], ["O", "4e", 0.228, 0.2421, 0.9361], ["O", "4e", 0.2429, 0.7402, 0.0829], ["O", "4e", 0.2446, 0.0048, 0.2396], ["O", "4e", 0.2488, 0.0282, 0.7903], ["O", "4e", 0.3775, 0.0235, 0.0798], ["O", "4e", 0.4066, 0.2157, 0.2717], ["O", "4e", 0.4522, 0.0274, 0.6392]], "relaxed_in": "r²SCAN+U (U = 2.4 eV on Ni)", "before_relaxation": {"source": "a calculated one from the Materials Project", "space_group": "P2_1/c", "cell": {"a": 9.778, "b": 9.473, "c": 10.225, "beta": 120.63}, "sites": [["Ni", "4e", 0.0833, 0.1263, 0.2641], ["Ni", "4e", 0.0977, 0.6366, 0.6059], ["Ni", "4e", 0.2677, 0.1331, 0.6263], ["P", "4e", 0.1143, 0.6672, 0.9333], ["P", "4e", 0.2332, 0.0807, 0.922], ["P", "4e", 0.4043, 0.0558, 0.2488], ["O", "4e", 0.0426, 0.2343, 0.5751], ["O", "4e", 0.0785, 0.0103, 0.9116], ["O", "4e", 0.1032, 0.7307, 0.7878], ["O", "4e", 0.119, 0.5057, 0.9385], ["O", "4e", 0.2271, 0.2424, 0.9371], ["O", "4e", 0.2421, 0.7374, 0.0825], ["O", "4e", 0.2454, 0.0084, 0.2394], ["O", "4e", 0.2525, 0.0311, 0.7931], ["O", "4e", 0.3768, 0.0244, 0.0795], ["O", "4e", 0.4113, 0.2147, 0.2734], ["O", "4e", 0.4551, 0.0298, 0.6421]]}}, "notes_on_the_results": {"notes": ["Through their 6 O, Ni1 and Ni2 each share edges with 3 Ni and 1 P, and corners with 2 Ni (Ni–O–Ni 109 to 129°) and 4 P. Through its 6 O, Ni3 shares an edge with 1 Ni, and corners with 2 Ni (Ni–O–Ni 109 to 129°) and 6 P. Through its 4 O, P1 shares edges with 2 Ni, and corners with 4 Ni. Through its 4 O, P2 shares corners with 6 Ni and 1 P (P–O–P 126°). Through its 4 O, P3 shares corners with 4 Ni and 1 P (P–O–P 126°).", "No other structure of this formula was found to lie lower.", "Occupations of the d shells' natural orbitals, out of 1 for each spin, with U = 2.4 eV on Ni: Ni1, majority 1.00 × 4, 0.99 and minority 1.00 × 2, 0.99, 0.13, 0.12; Ni2, majority 1.00 × 3, 0.99, 0.79 and minority 1.00 × 3, 0.24, 0.15; Ni3, majority 1.00 × 3, 0.99, 0.98 and minority 1.00 × 2, 0.97, 0.12, 0.11.", "The electrons with a U may settle in several states, and this is the lowest that a search found in this cell.", "The band gap is direct, at the zone-boundary point k = (0.5, 0, 0). Here k is in the reciprocal axes of the conventional cell."]}, "run_times": {"relaxation_and_ground_state": ["The learned potential PET-OMat, first guess at the structure, which DFT may not use (68 atoms): 14 s on 4 vCPUs (Intel Xeon).", "r²SCAN+U single point, 68 runs (spin-polarised): from 58 s (68 atoms, 8 k-points, light settings) to 11 min (68 atoms, 16 k-points, light settings) on 4 vCPUs, summing to 3.2 h.", "r²SCAN+U single point, 4 runs (68 atoms, spin-polarised): from 4 s (16 k-points) to 6 s (64 k-points) on one H100 GPU, summing to 18 s.", "r²SCAN+U single point, 10 runs: from 11 s (68 atoms, 16 k-points, light settings) to 2.9 min (68 atoms, 4×4×4 k-mesh, spin-polarised) on 16 vCPUs, summing to 11 min.", "r²SCAN+U search for the lowest filling of the orbitals (68 atoms, 6 k-points, spin-polarised, light settings): 52 s on one H100 GPU.", "r²SCAN+U search for the lowest filling of the orbitals (68 atoms, 6 k-points, spin-polarised, light settings): 2.5 min on 4 vCPUs (Intel Xeon 6975P-C).", "r²SCAN+U relaxation, 3 runs (68 atoms, spin-polarised): from 61 s to 5.0 min (both of those: 3×3×3 k-mesh, 7 steps) on 16 vCPUs, summing to 9.8 min.", "r²SCAN+U relaxation (68 atoms, 3×3×3 k-mesh, spin-polarised, 7 steps): 10 s on one H100 GPU.", "r²SCAN+U single point with band energies, 3 runs (68 atoms, 56 k-points, spin-polarised): from 76 s (bands at 11 k-points) to 3.8 min (bands at 75 k-points) on 16 vCPUs (AMD EPYC), summing to 7.7 min.", "Together these used 20 vCPU-hours and 80 s of an H100."]}}